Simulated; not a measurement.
{"formula": "YPd8Al4", "space_group": "I4/mmm", "property": "relaxed structure and formation energy", "method": {"name": "r²SCAN", "program": "dft", "known_error": "On alloys and other crystals with few anions or none in our tests, it missed measured formation enthalpies by 0.05 eV per atom and volumes by 1.5% on average. Its competing phases and elements may have used any of our builds. Put on one zero, their energies agreed within 0.13 meV per atom in nine of ten, but about one magnetic run in fifty ended in another state."}, "notes": ["A learned potential took the relaxation's first steps, and DFT finished it. No distortion of lower symmetry was looked for, except any that an order of spins or orbitals brings, so the crystal may be unstable against one.", "The hull is built from a list of measured and predicted phases of these elements, in the same method. Most of those were relaxed by a learned potential and then loosely by DFT, which in a few left the potential's cell as it was.", "In our tests the cohesive energies of 22 transition metals missed by 0.4 eV per atom on average, and a compound carries its elements' errors in proportion.", "The states at the Fermi level are averaged over about 0.1 eV.", "A label such as Pd1 counts that element's sites, in the structure's order.", "The formation energy is relative to hcp Y (ferromagnetic in r²SCAN, unlike the real metal; the moments lower that metal by about 40 meV per Y atom), fcc Pd (ferromagnetic in r²SCAN, unlike the real metal; the moments lower that metal by about 10 meV per Pd atom) and fcc Al.", "Our list of phases has no other structure of this formula, so none was compared."], "structure": {"cell": {"a": 8.743, "c": 5.319}, "sites": [["Y", "2a", 0, 0, 0], ["Pd", "8i", 0.3365, 0, 0], ["Pd", "8j", 0.2773, 0.5, 0], ["Al", "8f", 0.25, 0.25, 0.25]], "relaxed_in": "r²SCAN", "before_relaxation": {"source": "a calculated one from the Alexandria database", "space_group": "I4/mmm", "cell": {"a": 8.82, "c": 5.356}, "sites": [["Y", "2a", 0, 0, 0], ["Pd", "8i", 0.3361, 0, 0], ["Pd", "8j", 0.2776, 0.5, 0], ["Al", "8f", 0.25, 0.25, 0.25]]}}, "values": {"formation_energy_eV_per_atom": -0.841, "energy_above_hull_meV_per_atom": 82, "cohesive_energy_eV_per_atom": 4.79, "band_gap_eV": 0.0, "states_at_fermi_level_per_eV_per_atom": 0.38, "unenhanced_sommerfeld_coefficient_mJ_per_K2_per_mol_of_atoms": 0.9, "density_g_per_cm3": 8.56, "volume_Å3_per_atom": 15.64, "magnetic_order": "none", "dimensions_of_bonding": 3, "is_polar": false, "nearest_neighbours_Å": {"Pd–Al": 2.57, "Y–Pd": 2.94}, "neighbours": {"Y": "12 Pd (4 at 2.94 and 8 at 3.30 Å) and 8 Al at 3.37 Å", "Pd1": "4 Al at 2.67 Å, 9 Pd (5 at 2.81 to 2.86 and 4 at 3.34 Å) and 1 Y at 2.94 Å", "Pd2": "4 Al at 2.57 Å, 6 Pd (2 at 2.75, 2 at 2.81 and 2 at 2.84 Å) and 2 Y at 3.30 Å [distorted icosahedron]", "Al": "8 Pd (4 at 2.57 and 4 at 2.67 Å), 2 Al at 2.66 Å and 2 Y at 3.37 Å [icosahedron]"}, "lowest_mixture_of_other_formulas": [{"formula": "YPd5Al2", "space_group": "I4/mmm", "share_of_atoms": 0.615, "formation_energy_eV_per_atom": -0.957, "structure_is_from": "the Materials Project"}, {"formula": "Pd5Al3", "space_group": "Pbam", "share_of_atoms": 0.308, "formation_energy_eV_per_atom": -0.853, "structure_is_from": "the Materials Project"}, {"formula": "PdAl", "space_group": "P2_13", "share_of_atoms": 0.077, "formation_energy_eV_per_atom": -0.926, "structure_is_from": "the Materials Project"}], "energy_above_that_mixture_meV_per_atom": 82}, "notes_on_the_results": {"notes": ["No lower state came from starting with parallel spins."]}, "run_times": {"relaxation_and_ground_state": ["The learned potential PET-MAD, first guess at the structure, which DFT may not use (13 atoms): 13 s on 4 vCPUs (AMD EPYC).", "r²SCAN single point, 5 runs (13 atoms): from 9 s (160 k-points, light settings) to 31 s (500 k-points) on 4 vCPUs (Intel Xeon), summing to 1.8 min.", "r²SCAN relaxation, 2 runs (13 atoms, 5 steps): 10 s (180 k-points) and 15 s (500 k-points) on 16 vCPUs (Intel Xeon).", "r²SCAN single point with band energies (13 atoms, 256 k-points, bands at 139 k-points): 16 s on 16 vCPUs (Intel Xeon).", "Together these used 19 vCPU-minutes."]}}